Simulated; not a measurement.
{"property": "capture of carriers at a defect's level", "host": "monoclinic ZrO₂", "formula": "ZrO2", "space_group": "P2_1/c", "defect": "Tc on a site of Zr", "symbol": "Tc_Zr", "level": "(-1/-2)", "series": ["Capture at the levels of Tc_Zr in monoclinic ZrO₂", "Capture at the (-1/-2) level of Tc_Zr in monoclinic ZrO₂, alone and with a neighbouring defect", "Capture at the (-1/-2) level of defects on a site of Zr in monoclinic ZrO₂", "Capture at the (-1/-2) level of Tc on a cation's site, in several hosts"], "method": "Every value is calculated by DFT, and not measured, in our plane-wave PAW DFT code. Each is under its method's name: the screened hybrid HSE06; DD-r²SCAN, which is r²SCAN with a share of 1/ε∞ = 0.206 of unscreened exact exchange; the middle-range hybrid HISS; or plain r²SCAN, whose gap is too narrow. The cell has 144 sites, on r²SCAN's lattice, with one mean-value k-point and smooth cutoffs centred on 510 eV (HSE06 and HISS) and 540 eV (DD-r²SCAN and r²SCAN). Each charge's start came from a search of many sites, shapes and spins in r²SCAN and HSE06. HSE06 relaxed those starts. To find two states that a downhill path joins, one charge's structure is then given the other charge and relaxed. Each method relaxed both states at those spins, and followed each along the line through the minima, with closed shells kept unpolarised. Lower electronic states were searched for at both minima's structures, and not at the other points. The points take a looser SCF tolerance than the default, which moved a test's energy by under 0.2 meV. Where the carrier leaves its orbital on the defect, the difference of the two curves is extended as a straight line. Levels have Kumagai and Oba's correction (Phys. Rev. B 89, 195205), and count from that method's own band edges. The ions beyond the cell are added, as a second vibration that a point charge displaces, to the relaxation energies, Huang–Rhys factors, light, barriers and cross-sections. Cross-sections follow Alkauskas, Yan and Van de Walle (Phys. Rev. B 90, 075202), on each method's anharmonic curves. All take HSE06's electron–phonon coupling with the bands within 26 meV of the edge, uncorrected for the cell's charge, and a point charge's Sommerfeld factor at HSE06's harmonic mean mass. That analysis is by our own code. There is no spin–orbit coupling, dispersion term, vibrational entropy or narrowing of the gap by vibrations.", "lab_check": {"result": "This kind missed most of the marks that were set before it was compared with measurements. Only its levels passed. The figures are HSE06's, mostly for Si, Ge and GaN, and no gate oxide or silicon nitride was checked.", "levels": "Passed in HSE06 and DD-r²SCAN, and missed in the other two. 55 of 57 were found, and missed by 0.13 eV on average (10% of the gap), and by up to 0.67. DD-r²SCAN's missed by 0.13, HISS's by 0.18 and r²SCAN's by 0.28. Differences within a host missed by 0.14 eV, which is 90% of their mean size, though those over 0.2 eV had the right sign in 93% of pairs. The only three in oxides (Ga₂O₃ and ZnO) were all about 0.4 eV too shallow (34 to 71% of their depth). HSE06's gaps of GaN and AlN are 8% too narrow, and the other hybrids' 5 to 16% too wide. Oxides' gaps may be further off.", "relaxation_energies": "Missed. 20 were too large by 0.17 eV on average (53% of the measured mean), as an offset and not a factor, and the other hybrids' were larger still. In GaN about 0.07 eV of that comes from how the measured ones are defined. Changes within a host were good to 28%, and those over 0.1 eV had the right sign in 96% of pairs. Ten phonon energies were 37% too low, largely as they leave out the ions beyond the cell.", "light": "Missed. All 16 energies were too low, by 0.45 eV on average (17%; DD-r²SCAN's missed by 12% and HISS's by 11%) and by up to 1.3 in ZnO, though changes over 0.2 eV within a host all had the right sign. Ten widths in GaN were within 11% on average, but their order was unreliable.", "cross_sections": "Missed badly. 30 of 44 got a value. The 16 that release under three times their relaxation energy were off by a median factor of 10, and by up to 10⁵. The other 14 were off by a median factor of about 6,000, and by up to 10¹⁰ or more, nearly all too low, as were all 7 at attractive centres.", "barriers": "Missed. The cross-sections' own had a value for only 11, which missed by 0.02 eV on average, or as much as their size. Of the 16 classical barriers on the curves, 8 were under 0.1 eV, and the rest were 0.12 to 2.3 eV. So a high barrier or a small cross-section here doesn't show that the real capture is slow."}, "known_error": "A random sample, of 69 levels of 25 defects, was repeated in HSE06 in a cell about twice as large, at one k-point. In gaps over 2 eV the levels moved by 0.3% of the gap on average, the relaxation energies by 1.5% of their mean and the barriers by 5% of theirs. In narrower gaps those were 1.3%, 7% and 27%, the last mostly in a few cases. Cross-sections typically moved under twofold, but at worst by over 10⁵ (in Ge). By the later, fuller set of those repeats, about one in nine distances between the minima, and one in seven Huang–Rhys factors, moved by 10% or more. Searching 26 crossings in all coordinates changed their barriers by about 20% of their mean, and lowered 5 by over 0.1 eV. In a small cell, VASP's HSE06 repeated 172 sums of the two relaxation energies to 0.3% of their mean in the wider gaps, and to 0.5% in the narrower. In one more it ended in another electronic state, and was 55% higher. A barrier that rests on an extended curve is rough. Searching 47 defects again, with three times the random moves, found a state that was over 0.1 eV lower at 5 of their 154 stable charges (3%), all in oxides.", "definitions": "Q is the mass-weighted distance along the straight line from the higher charge's minimum (x = 0) to the lower's (x = 1). A charge's relaxation energy is its energy at the other's structure above its own minimum. Its phonon energy is from the cell's curvature along Q about that minimum, and its Huang–Rhys factor counts the phonons in its relaxation. A barrier on the curves is the least classical energy at which the two states meet, with the carrier at its band's edge. Tunnelling or a crossing off the line can make a real activation energy far lower, and a repulsive centre's field adds to it. Marcus's is (released − λ)²/4λ, for the mean relaxation energy λ, where the two are within twofold. A capture is inverted if it releases more than the final charge's relaxation energy. Light's energies are vertical ones, between the level and that band's edge. They're given where they lie in the gap and both charges keep the carrier on the defect, and don't show that it glows. A width is at half height, for a Gaussian. It takes one vibration along the line for all those in the cell, and so is narrower than they would give wherever soft and stiff ones both take part. A cross-section is for direct capture by many phonons alone, into one final structure, and is the coefficient over √(3kT/m), with the density-of-states mass. It leaves out capture through excited or hydrogen-like states, other vibrations, Auger capture and light, so a real one can be far larger. The carrier is taken to be in its band, though many oxides trap holes by themselves. A host's atom between the sites, with an empty site beside it, has sometimes just swung aside by about 1 Å, with its bonds whole. A small v is a vacancy.", "notes_with_values_in_HSE06_unless_they_name_another_method": ["In this host HSE06 traps a hole with no defect, about 0.18 eV from its band's edge. So a defect binds one only by as much as its level is deeper than that.", "Some of these results are doubtful; see the notes after them."], "band_gap_eV": {"HSE06": 5.29, "DD-r²SCAN": 6.01, "HISS": 6.14, "r²SCAN": 4.15}, "level_above_valence_band_eV": {"HSE06": 4.77, "DD-r²SCAN": 5.2, "HISS": 5.42, "r²SCAN": 3.98}, "distance_between_the_minima_u½Å": {"HSE06": 1.55, "DD-r²SCAN": 1.49, "HISS": 1.43, "r²SCAN": 1.52}, "longest_move_of_an_atom_Å": {"HSE06": 0.12, "DD-r²SCAN": 0.12, "HISS": 0.11, "r²SCAN": 0.11}, "part_of_each_relaxation_energy_from_ions_beyond_the_cell_eV": 0.27, "states": [{"charge": -1, "net_spin_μB": 2, "structure_in_HSE06": "One Tc lies on a 7-fold site of Zr, with 6 O at 2.00 to 2.22 Å.", "relaxation_energy_eV": {"HSE06": 0.84, "DD-r²SCAN": 0.87, "HISS": 0.94, "r²SCAN": 0.7}, "phonon_energy_meV": {"HSE06": 45, "DD-r²SCAN": 48, "HISS": 53, "r²SCAN": 40}, "Huang_Rhys_factor": {"HSE06": 16.0, "DD-r²SCAN": 16.0, "HISS": 16.0, "r²SCAN": 14.0}}, {"charge": -2, "net_spin_μB": 1, "structure_in_HSE06": "One Tc lies on a 7-fold site of Zr, with 6 O at 2.07 to 2.34 Å.", "relaxation_energy_eV": {"HSE06": 0.75, "DD-r²SCAN": 0.78, "HISS": 0.87, "r²SCAN": 0.58}, "phonon_energy_meV": {"HSE06": 42, "DD-r²SCAN": 45, "HISS": 50, "r²SCAN": 35}, "Huang_Rhys_factor": {"HSE06": 15.0, "DD-r²SCAN": 15.0, "HISS": 15.0, "r²SCAN": 12.0}}], "electron_capture": {"reaction": "Tc_Zr(-1) + e⁻ → Tc_Zr(-2)", "centre": "repulsive", "energy_released_eV": {"HSE06": 0.52, "DD-r²SCAN": 0.81, "HISS": 0.71, "r²SCAN": 0.18}, "barrier_on_the_curves_eV": {"HSE06": 0.02, "DD-r²SCAN": 0.0, "HISS": 0.01, "r²SCAN": 0.08}, "Marcus's_barrier_eV": {"HSE06": 0.02, "DD-r²SCAN": 0.0, "HISS": 0.01, "r²SCAN": 0.08}, "absorbed_light_that_frees_the_carrier_eV": {"HSE06": 1.36, "DD-r²SCAN": 1.68, "HISS": 1.65, "r²SCAN": 0.87}, "direct_multiphonon_cross_section_at_300_K_cm²": {"HSE06": 3.1e-17, "DD-r²SCAN": 5.6e-17, "HISS": 3.6e-17, "r²SCAN": 3.5e-18}, "its_range_among_the_hybrids_in_decades": 0.3, "in_HSE06": {"coupling_eV_per_u½Å": 0.022, "coupling_taken_at": "Tc_Zr(-2)", "Sommerfeld_factor_at_300_K": 0.012, "coefficient_at_300_K_cm³_per_s": 2.1e-10, "cross_section_cm²": {"150 K": 9.1e-18, "450 K": 5.1e-17}, "its_activation_energy_near_300_K_eV": 0.04}}, "hole_capture": {"reaction": "Tc_Zr(-2) + h⁺ → Tc_Zr(-1)", "centre": "attractive", "energy_released_eV": {"HSE06": 4.77, "DD-r²SCAN": 5.2, "HISS": 5.42, "r²SCAN": 3.98}, "barrier_rests_on_an_extended_curve_in": "HSE06, DD-r²SCAN, HISS and r²SCAN", "barrier_on_the_curves_eV": {"HSE06": "over 2.5", "DD-r²SCAN": "over 2.5", "HISS": "over 2.5", "r²SCAN": "over 2.5"}, "Marcus's_barrier_eV": {"HSE06": "over 2.5", "DD-r²SCAN": "over 2.5", "HISS": "over 2.5", "r²SCAN": "over 2.5"}, "emitted_light_eV": {"HSE06": 3.93, "DD-r²SCAN": 4.33, "HISS": 4.49, "r²SCAN": 3.28}, "its_width_at_0_K_eV": {"HSE06": 0.53, "DD-r²SCAN": 0.54, "HISS": 0.57, "r²SCAN": 0.48}, "absorbed_light_that_frees_the_carrier_eV": {"DD-r²SCAN": 5.99}, "doubts_on_the_cross_section": "In HSE06 the capture releases over three times its relaxation energy, where one vibration gives far too little, and other routes usually take over. An attractive centre often captures much faster through its hydrogen-like states.", "direct_multiphonon_cross_section_at_300_K_cm²": {"HSE06": "under 1e-24", "DD-r²SCAN": "under 1e-24", "HISS": "under 1e-24", "r²SCAN": "under 1e-24"}, "in_HSE06": {"coupling_eV_per_u½Å": 0.016, "coupling_taken_at": "Tc_Zr(-1)", "Sommerfeld_factor_at_300_K": 26.0}}, "agreement_between_methods": {"the_level_lies": {"in the gap's upper half": "HSE06, DD-r²SCAN, HISS and r²SCAN"}, "the_lower_barrier_on_the_curves_is": {"the electron's": "HSE06, DD-r²SCAN, HISS and r²SCAN"}, "the_electron's_capture_is": {"not inverted": "HSE06, HISS and r²SCAN", "inverted": "DD-r²SCAN"}, "the_hole's_capture_is": {"inverted": "HSE06, DD-r²SCAN, HISS and r²SCAN"}, "range_of_λ_among_the_hybrids_as_percent_of_its_mean": 13}, "atoms_in_HSE06": {"orbital_that_takes_the_carrier": "By Löwdin's projections at x = 0.5 and one k-point, which can make like atoms differ, it has 81% on Tc1 (mostly d), and 1% on the half of the atoms that is furthest from the defect.", "bonds_and_near_distances_that_change_most_Å_from_-1_to_-2": ["O6–Tc1 2.221 → 2.339", "O6–Zr2 2.294 → 2.200", "O3–Tc1 2.101 → 2.186", "O1–Tc1 1.997 → 2.070", "Zr1–O5 2.213 → 2.148", "O2–Tc1 2.022 → 2.081"], "columns": "atom | place at x = 0, in Å from the defect's middle | move to x = 1, in Å | moments at x = 0 and 1, in μB | Bader charges likewise", "nearest_atoms": ["Tc1 | 0.00 0.00 0.00 | 0.06 -0.02 -0.04 | 1.68 0.88 | 1.80 1.37", "O1 | -0.70 -0.75 -1.71 | -0.01 -0.04 -0.08 | 0.06 0.02 | -1.27 -1.28", "O2 | -1.71 1.07 -0.12 | 0.00 0.00 0.02 | 0.03 0.02 | -1.26 -1.28", "O3 | -1.10 -1.52 0.94 | -0.01 -0.07 -0.02 | 0.03 0.00 | -1.29 -1.29", "O4 | 1.14 1.49 -1.05 | 0.05 0.07 0.00 | 0.02 0.01 | -1.34 -1.35", "O5 | 1.68 -1.21 -0.81 | 0.10 -0.04 -0.05 | 0.03 0.01 | -1.36 -1.37", "O6 | 0.73 1.34 1.61 | 0.02 0.08 0.06 | 0.03 0.01 | -1.35 -1.36", "O7 | 1.33 -1.27 1.99 | 0.01 0.01 0.00 | 0.03 0.03 | -1.35 -1.36", "Zr1 | 2.72 0.34 -1.99 | -0.03 0.00 0.02 | 0.00 -0.01 | 2.73 2.72", "Zr2 | -0.37 2.94 2.83 | 0.01 -0.01 0.00 | 0.00 0.00 | 2.73 2.73"]}, "curves_in_HSE06": {"columns": "x | Q in u½Å | the cell's energy in eV above its own minimum, of Tc_Zr(-1) | of Tc_Zr(-2). Brackets mark a point that the curve leaves out, as one charge's electrons are changing their state there or before it, and a dash one that wasn't obtained.", "points": ["-2.09 | -3.23 | 2.570 | –", "-1.53 | -2.37 | 1.400 | –", "-1.01 | -1.56 | 0.603 | –", "-0.49 | -0.76 | 0.142 | (0.880)", "0.00 | 0.00 | 0.000 | 0.479", "0.25 | 0.39 | 0.036 | 0.273", "0.50 | 0.77 | 0.144 | 0.122", "0.75 | 1.16 | 0.323 | 0.031", "1.00 | 1.55 | 0.570 | 0.000", "1.53 | 2.37 | 1.321 | 0.143", "2.09 | 3.24 | (2.406) | 0.601", "2.67 | 4.13 | – | 1.399", "3.27 | 5.06 | – | 2.597"]}, "host_crystal": {"primitive_cell_Å": ["5.1534 0.0000 -0.0098", "0.0000 5.2249 0.0000", "-0.8617 0.0000 5.2606"], "supercell_matrix": [[-1, -2, -1], [1, -2, 1], [-2, 1, 1]], "nearest_image_Å": 12.5, "means_over_directions_in_r²SCAN": {"optical_permittivity": 4.86, "static_permittivity": 20.1, "mean_longitudinal_optical_phonon_meV": 87}, "masses_of_one_band_and_valley_in_HSE06": {"electron": {"density_of_states": 3.1, "harmonic_mean": 1.4}, "hole": {"density_of_states": 3.3, "harmonic_mean": 2.6}}}, "notes_on_the_results": {"notes_with_values_in_HSE06_unless_they_name_another_method": ["In the search for starts Tc_Zr(-2) had another spin within 0.1 eV, so its spin is undecided."]}, "run_times": ["HSE06 relaxation and search for lower electronic states in our DFT code, 3 runs (144 atoms): 45 to 64 s each on one H100.", "HSE06 in our DFT code: both charges' relaxations, the points of both curves, and the searches for lower electronic states (144 atoms): 395 s on one H100.", "HSE06 relaxation of the perfect supercell, and band edges in the primitive cell, in our DFT code (144 atoms): 16 s on one H200.", "HSE06 electron–phonon couplings with the band edges in our DFT code (144 atoms): 197 s on one H100.", "DD-r²SCAN in our DFT code: both charges' relaxations, the points of both curves, and the searches for lower electronic states (144 atoms): 500 s on one H100.", "DD-r²SCAN relaxation of the perfect supercell, and band edges in the primitive cell, in our DFT code (144 atoms): 24 s on one H200.", "HISS in our DFT code: both charges' relaxations, the points of both curves, and the searches for lower electronic states (144 atoms): 484 s on one H100.", "HISS relaxation of the perfect supercell, and band edges in the primitive cell, in our DFT code (144 atoms): 33 s on one H200.", "r²SCAN in our DFT code: both charges' relaxations, the points of both curves, and the searches for lower electronic states (144 atoms): 1,466 s on 32 vCPUs (AMD EPYC 9755).", "r²SCAN relaxation of the perfect supercell, and band edges in the primitive cell, in our DFT code (144 atoms): 12 s on 32 vCPUs (AMD EPYC)."]}